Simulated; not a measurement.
{"formula": "Cs2KUCl6", "space_group": "Fm-3m", "property": "band gap", "method": {"name": "HSE06, without phonons or spin–orbit coupling", "program": "dft", "known_error": "We have no test on such magnets, and in our tests on four magnetic dioxides of actinides HSE06 missed the measured gap by 0.3 eV on average."}, "notes": ["The least direct gap is taken within one spin.", "Spin–orbit coupling, which is left out, splits a partly filled f shell, and may change this gap markedly.", "The remaining notes are on the crystal's structure and ground state.", "The ground state's moments on uranium are the spins alone, without the orbital moments that spin–orbit coupling brings. The real moments on uranium, and their order, may be quite different, or they may vanish.", "r²SCAN+U can choose the wrong magnetic order, or give one to a crystal that really has none."], "caution": "The crystal's structure or ground state is in some doubt; see the notes after the results.", "values": {"band_gap_eV": 2.65, "gap_type": "indirect, but nearly direct", "valence_top_at": "L", "conduction_bottom_at": "Γ", "least_direct_gap_eV": 2.67, "least_direct_gap_at": "Γ", "band_gap_with_spin_orbit_eV": null, "sizes_of_the_largest_moments_within_atomic_spheres_μB": {"U": 2.71}}, "structure": {"cell": {"a": 11.435}, "sites": [["Cs", "8c", 0.25, 0.25, 0.25], ["K", "4a", 0, 0, 0], ["U", "4b", 0.5, 0.5, 0.5], ["Cl", "24e", 0.2598, 0, 0]], "relaxed_in": "r²SCAN+U (U = 1 eV on uranium)", "starting_structure": "a calculated one from the Alexandria database"}, "ground_state": {"method": "r²SCAN+U", "program": "dft", "energy_above_hull_meV_per_atom": 21, "band_gap_eV": 2.24, "band_gap_with_spin_orbit_eV": 1.99, "magnetic_order": "ferromagnetic", "kind_of_order_is_decided_in_this_method": false}, "notes_on_the_results": {"notes": ["Both edges belong to the majority spin.", "HSE06 with spin–orbit coupling isn't set up here for magnets. The change that the coupling makes in r²SCAN+U would leave a gap of 2.40 eV, but what it does to this partly filled shell there needn't hold in HSE06.", "The remaining notes are on the crystal's structure and ground state.", "The magnetic order is undecided, since the lowest states are too close to rank with confidence. The spins lie 8.1 Å or more apart and hardly couple, so they would be paramagnetic at all but the lowest temperatures."]}, "run_times": {"this_property": ["HSE06 single point with band energies, 2 runs (10 atoms, 3×3×3 k-mesh, bands at 3 k-points, spin-polarised): 95 s to 2.4 min each on 16 vCPUs (Intel Xeon).", "PBEsol+U single point, 3 runs (10 atoms, 2×2×2 k-mesh, spin-polarised): 7 to 13 s each on 4 vCPUs (Intel Xeon), summing to 27 s.", "PBEsol+U search for the lowest filling of the orbitals (10 atoms, 2×2×2 k-mesh, spin-polarised, light settings): 32 s on 4 vCPUs (AMD EPYC).", "Together these used 68 vCPU-minutes."]}}